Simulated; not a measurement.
{"subject": "Segregation of Zr to the coincidence interface of Cu(111) with C-terminated 3C-SiC(-1-1-1)", "series": ["Guests at the coincidence interface of Cu(111) with C-terminated 3C-SiC(-1-1-1), in which the guest changes", "Zr at the interfaces of Cu (fcc), in which the other material or the faces that meet changes"], "method": "Plane-wave PAW r²SCAN, at a cutoff of 450 eV, with no spin–orbit coupling, zero-point energy or entropy. The periodic cell has 163 sites and one guest for every 0.72 nm² of the interface, 9.1 Å from its images. Its size is fixed, and its second interface, whose atoms are held, is 14.4 Å away across the Cu. The learned potential PET-MAD proposed forms at the interface from 25 starts. r²SCAN relaxed 5 of those forms, mostly the likeliest to be lowest. The perfect crystal, in a cell of 108 sites, was searched likewise. The starts had the guest both on sites and in holes, and an atom that it replaces goes to the perfect crystal. A guest beside a vacancy wasn't tried, and a large one may lie lower there. Nor was it tried on the sites of the SiC or inside that, where it may lie lower. Relaxations ran to 0.015 eV/Å, looser than the program's default, on 6 k-points with a Gaussian smearing of 0.25 eV. Each energy is a single point on 34 k-points, at a smearing of 0.15 eV, with a search for lower electronic states, extrapolated to no smearing. In those the program solves a few k-points and interpolates to the rest, which isn't its default, and the search's trials take a coarser mesh. The other cells' meshes are about as dense. The other methods are such single points on r²SCAN's lowest structures, scaled to their own volume of Cu: PBEsol (390 eV, lengths × 0.9964) and RPBE (390 eV, lengths × 1.0269). Neighbours are an element's atoms up to 1.25 times as far as its nearest. A segregation energy is a form's energy less that of the guest's lowest form in the perfect crystal, so a negative one means that the interface binds it. Whether the guest would dissolve or precipitate isn't tested.", "known_errors": "In our tests on 6 cases at interfaces, twice the area moved the lowest segregation energy by 0.04 eV on average (8% of the mean size, and at most 0.11 eV), and the change in the work of separation by 0.07 eV on average (8% of the mean size, and at most 0.18 eV). Harder searches on other potentials found a form over 0.05 eV lower, in the bulk or at the interface, in none of 20 random cases, and on the faces in 4 of 20. None of those tests had a compound wire or SiO2. ", "lab_check": "Too few measurements could be compared to pass or fail our segregation energies at interfaces. Against the only one, a loosely measured enthalpy at Al's interface with Al₂O₃, r²SCAN bound the guest too weakly, by 57% of the measured size.", "clean_interface": {"method": "r²SCAN", "surface_cells_of_wire_and_partner": [13, 9], "angle_between_their_shortest_lattice_vectors_deg": 13.9, "wire_strain_percent": 0, "partner_principal_strains_percent": [-1.4, -1.4], "wire_thickness_A": 14.4, "partner_thickness_A": 10.3, "wire_atoms_in_a_full_layer": 13, "wire_atoms_added_at_the_interface": 0, "wires_outer_layers": [{"atoms": 13, "spacing_from_the_partners_first_layer_A": 1.86}], "pairs_across_the_interface": {"Cu-C": {"shortest_A": 1.98, "within_2.5_A": {"pairs_per_nm2": 26.4, "mean_A": 2.25}}, "Cu-Si": {"shortest_A": 2.51, "within_2.92_A": {"pairs_per_nm2": 16.7, "mean_A": 2.69}}}, "work_of_separation_J_m2": 3.07, "work_of_parting_one_layer_within_the_wire_J_m2": 3.39, "found_by": "learned potentials' searches over translations and the number of the wire's atoms, with the lowest forms relaxed in r²SCAN. The orientation and termination were chosen, and the interface was kept sharp."}, "in_the_perfect_crystal": [{"form": "in place of Cu", "r²SCAN": {"site_without_the_guest": {"neighbours": "12 Cu at a mean 2.53 Å", "Voronoi_volume_A3": 11.4}, "guest_to_neighbours_A": {"Cu": [2.63, 2.63, 2.63, 2.63, 2.63, 2.63, 2.63, 2.63, 2.63, 2.63, 2.63, 2.63]}, "guest_Voronoi_volume_A3": 12.9, "largest_move_of_the_host_A": 0.11, "guest_Bader_charge_e": 1.51}}], "at_the_interface": [{"form": "in place of Cu, 0.9 Å from the plane", "such_places_per_nm2": 4.17, "r²SCAN": {"site_without_the_guest": {"neighbours": "2 C at a mean 2.37 Å, 9 Cu at a mean 2.54 Å and 3 Si at a mean 3.01 Å", "Voronoi_volume_A3": 11.4}, "guest_off_that_site_A": 0.5, "guest_to_neighbours_A": {"C": [2.25, 2.27, 2.33], "Cu": [2.59, 2.59, 2.64, 2.7, 2.71, 2.77, 2.84, 2.84, 2.9], "Si": [2.76, 2.81, 2.82]}, "guest_Voronoi_volume_A3": 12.2, "largest_move_of_the_host_A": 0.42, "guest_Bader_charge_e": 1.83, "segregation_energy_eV": -2.07}}, {"form": "in place of Cu, 0.6 Å from the plane", "such_places_per_nm2": 4.17, "r²SCAN": {"site_without_the_guest": {"neighbours": "1 C at a mean 2.04 Å and 9 Cu at a mean 2.53 Å", "Voronoi_volume_A3": 11.3}, "guest_off_that_site_A": 0.84, "guest_to_neighbours_A": {"C": [2.2, 2.32, 2.38], "Cu": [2.54, 2.62, 2.63, 2.66, 2.73, 2.78, 2.81, 2.88, 2.91], "Si": [2.74, 2.79, 2.91]}, "guest_Voronoi_volume_A3": 12.2, "largest_move_of_the_host_A": 0.75, "guest_Bader_charge_e": 1.82, "segregation_energy_eV": -1.65}}, {"form": "in place of Cu, 0.9 Å from the plane", "such_places_per_nm2": 4.17, "r²SCAN": {"site_without_the_guest": {"neighbours": "2 C at a mean 2.39 Å, 9 Cu at a mean 2.53 Å and 1 Si at a mean 2.51 Å", "Voronoi_volume_A3": 11.3}, "guest_to_neighbours_A": {"C": [2.36, 2.38, 2.62], "Si": [2.54], "Cu": [2.54, 2.58, 2.61, 2.65, 2.68, 2.7, 2.71, 2.71, 2.73]}, "guest_Voronoi_volume_A3": 12.3, "largest_move_of_the_host_A": 0.35, "guest_Bader_charge_e": 1.74, "segregation_energy_eV": -1.29}}, {"form": "in place of Cu, 1.0 Å from the plane (the tightest site)", "such_places_per_nm2": 1.39, "r²SCAN": {"site_without_the_guest": {"neighbours": "1 C at a mean 1.98 Å and 9 Cu at a mean 2.53 Å", "Voronoi_volume_A3": 11.2}, "guest_to_neighbours_A": {"C": [2.07], "Cu": [2.64, 2.64, 2.64, 2.64, 2.64, 2.65, 2.67, 2.67, 2.67]}, "guest_Voronoi_volume_A3": 12.9, "largest_move_of_the_host_A": 0.17, "guest_Bader_charge_e": 1.64, "segregation_energy_eV": -0.43}}, {"form": "in place of Cu, 3.0 Å from the plane (the roomiest site)", "such_places_per_nm2": 4.17, "r²SCAN": {"site_without_the_guest": {"neighbours": "12 Cu at a mean 2.53 Å", "Voronoi_volume_A3": 11.5}, "guest_to_neighbours_A": {"Cu": [2.6, 2.61, 2.61, 2.61, 2.63, 2.63, 2.64, 2.64, 2.65, 2.66, 2.67, 2.7]}, "guest_Voronoi_volume_A3": 12.9, "largest_move_of_the_host_A": 0.21, "guest_Bader_charge_e": 1.52, "segregation_energy_eV": -0.12}}], "lowest_form": {"segregation_energy_eV": {"r²SCAN": -2.07, "PBEsol": -2.04, "RPBE": -1.95}, "agreement": "The methods agree on the sign. In r²SCAN, PBEsol and RPBE the interface binds the guest. They span 0.12 eV, or 6% of the largest."}, "cohesion": {"method": "The cell is parted between its two materials by 13 Å of vacuum, with a dipole correction, and relaxed. The change in the work of separation is the guest's energy on the faces less that in its lowest form at the interface (Rice and Wang's measure), so a positive one strengthens it and a negative one embrittles it. This is ideal brittle parting, with no plasticity, and it matters only as far as the guest gathers there. r²SCAN relaxed 4 of the potential's forms on the faces. The two materials stay joined at the cell's second interface.", "lab_check": "This sort missed its lab check, of the sign of a guest's effect on adhesion. With the guest in the lowest form that counted on either face, r²SCAN (in some cases r²SCAN+rVV10) had the right sign in 12 of 13 cases where it lowers a measured adhesion, and in 6 of 11 where it raises one (3 of 11 before we found values on oxides' faces unsound, and stopped counting them). With the guest kept on the wire's face those were 9 of 13 and 9 of 11. Most of the measurements are loose, and a bare face can be far more reactive than a real one.", "doubts": ["Some of these results are doubtful; see the notes after them."], "with_the_guest_on_the_face_of_the_wire": {"form": "in place of Cu, 0.4 Å beyond the outermost plane of the face of Cu", "r²SCAN": {"site_without_the_guest": {"neighbours": "9 Cu at a mean 2.52 Å"}, "guest_off_that_site_A": 0.44, "guest_to_neighbours_A": {"Cu": [2.64, 2.64, 2.64, 2.64, 2.64, 2.64, 2.83, 2.83, 2.84]}, "largest_move_of_the_host_A": 0.11, "guest_Bader_charge_e": 1.45, "change_in_work_function_eV": -0.4, "segregation_energy_eV": -0.39}, "change_in_work_of_separation_eV_per_guest": {"r²SCAN": 1.68, "PBEsol": 1.71, "RPBE": 1.92}, "at_this_coverage": {"r²SCAN": {"J_m2": 0.37, "percent_of_the_clean_work": 12.2}}, "agreement": "The methods agree on the sign. In r²SCAN, PBEsol and RPBE it raises the work of this parting, which isn't the easiest. They span 0.24 eV, or 12% of the largest."}, "with_the_guest_on_the_face_of_the_other_material": {"form": "added, 1.4 Å beyond the outermost plane of the face of SiC", "r²SCAN": {"guest_to_neighbours_A": {"C": [2.08, 2.08, 2.13], "Si": [2.64, 2.67, 2.67]}, "largest_move_of_the_host_A": 0.22, "guest_Bader_charge_e": 1.91, "change_in_work_function_eV": -2.1, "segregation_energy_eV": -3.54}, "change_in_work_of_separation_eV_per_guest": {"r²SCAN": -1.47, "PBEsol": -2.14, "RPBE": -1.19}, "at_this_coverage": {"r²SCAN": {"J_m2": -0.33, "percent_of_the_clean_work": -10.7}}, "agreement": "The methods agree on the sign. In r²SCAN, PBEsol and RPBE it lowers the work of separation of the interface. They span 0.95 eV, or 44% of the largest."}, "notes_on_the_results": {"doubts": ["In r²SCAN, PBEsol and RPBE, on the faces, the cell without the guest is magnetic, and the guest can change its moments."]}}, "structure": {"about": "The lowest form at the interface, relaxed in r²SCAN, in Å, from the guest outwards. The interface is normal to z.", "cell": [[8.849, 2.189, 0.0], [-6.32, 6.568, 0.0], [0.0, 0.0, 24.694]], "atoms": "Zr 0.00 0.00 0.00; C -0.36 1.67 1.47; C -1.18 -1.25 1.48; C 1.74 -0.51 1.45; Cu -1.39 -2.14 -0.44; Cu 2.55 -0.05 -0.45; Cu -1.27 2.28 -0.40; Cu 1.33 -2.31 -0.44; Cu 1.28 2.36 -0.41; Si -1.68 0.47 2.14; Cu -2.73 0.07 -0.43; Si 1.38 1.23 2.12; Si 0.52 -1.79 2.12; Cu -0.06 -1.42 -2.46; Cu 1.19 0.81 -2.46; Cu -1.36 0.78 -2.44; C -3.31 0.94 1.46; Cu 2.45 -1.42 -2.48; C 2.60 2.42 1.45; C 0.93 -3.45 1.44; Cu -2.62 -1.39 -2.47; Cu -0.09 2.98 -2.47; Si -0.76 3.39 2.10; Si -2.46 -2.47 2.10; Si 3.46 -1.01 2.08; C -1.60 0.45 4.01; C 1.35 1.18 4.00; C 0.51 -1.74 4.00; Cu -3.81 2.14 -0.41; Cu 3.81 -2.24 -0.45; Cu 3.69 0.79 -2.50; Cu -1.35 -3.57 -2.49; Cu 1.20 -3.61 -2.51; Cu 2.43 3.01 -2.50; Si 0.09 -0.04 4.63; Cu -2.61 2.95 -2.49; Cu -3.91 0.77 -2.50; Cu 1.14 -0.64 -4.53; Cu -0.14 1.54 -4.52; Cu -1.38 -0.65 -4.53; C 4.71 0.21 1.52; C 3.87 -2.72 1.50; Cu 4.95 0.06 -0.46; Si -3.71 2.64 2.09; Si -4.57 -0.28 2.08; Cu -5.23 0.04 -0.44; C -0.75 3.36 3.99; C -2.44 -2.47 4.00; Cu -0.12 -2.84 -4.56; C 3.45 -1.01 3.99; Cu 2.39 1.55 -4.55; Cu -2.66 1.53 -4.55; Si -2.02 2.16 4.63; Si -2.87 -0.78 4.63; Si 0.94 2.89 4.63; Si -0.76 -2.97 4.63; Si 3.05 0.69 4.62; Si 2.21 -2.23 4.63; Cu 4.97 -1.40 -2.48; Cu 3.66 -0.65 -4.55; Cu 2.41 -2.84 -4.55; Cu -2.66 -2.83 -4.55; Cu 1.12 3.74 -4.54; Cu -3.92 -0.65 -4.55; C -3.70 2.63 3.99; C -4.55 -0.28 3.99; C 0.10 -0.05 6.51; Cu -0.17 0.11 -6.59; Cu 6.33 -2.09 -0.44; Cu -6.32 2.32 -0.43; Si -4.96 1.42 4.63; Cu 1.10 -2.08 -6.60; Cu 2.36 0.12 -6.60; Cu -1.44 -2.08 -6.60; Cu 1.08 2.31 -6.59; Si 5.14 -1.50 4.62; Cu -5.19 1.54 -4.57; Cu -1.44 2.29 -6.59; Cu -2.70 0.10 -6.60; C -2.00 2.14 6.51; C -2.85 -0.78 6.51; C 0.95 2.87 6.51; C -0.74 -2.97 6.51; C 3.05 0.68 6.51; C 2.21 -2.24 6.51; Si -6.66 1.92 2.09; C 6.83 -1.97 1.51; Cu 4.92 -2.84 -4.54; Si -0.32 1.65 7.14; Si -1.16 -1.27 7.14; Si 1.79 -0.53 7.14; Cu 3.62 -2.08 -6.61; Si -3.26 0.93 7.14; Si 2.64 2.38 7.14; C -6.64 1.91 3.99; Si 0.95 -3.46 7.15; Cu -3.96 2.29 -6.61; Cu 4.88 0.11 -6.61; C -4.95 1.41 6.51; Cu -5.23 0.11 -6.61; C 5.16 -1.51 6.51; Si 4.74 0.19 7.14; Si 3.89 -2.72 7.14; Cu -0.21 -1.32 -8.64; Cu 1.05 0.88 -8.65; Cu -1.47 0.85 -8.65; Cu 2.32 -1.31 -8.66; Cu -0.23 3.05 -8.64; C -0.30 1.64 9.03; C -1.15 -1.28 9.03; Cu -2.74 -1.33 -8.68; C 1.79 -0.53 9.03; Cu 6.14 -2.08 -6.60; Cu 1.05 -3.51 -8.64; Cu 3.58 0.87 -8.68; Cu -1.49 -3.52 -8.65; Cu 2.31 3.05 -8.65; Cu -6.50 2.30 -6.61; Cu -2.75 3.05 -8.65; Cu -4.00 0.85 -8.67; C -3.24 0.92 9.03; C 2.66 2.37 9.03; C 0.96 -3.46 9.04; Si -1.56 0.42 9.70; Si 0.53 -1.76 9.69; Si 1.38 1.17 9.70; Cu 4.83 -1.32 -8.68; Si 6.84 -2.00 7.14; C 4.75 0.19 9.03; C 3.91 -2.72 9.03; Si -0.74 3.34 9.70; Si -2.42 -2.51 9.68; Si 3.47 -1.02 9.68; Si -4.50 -0.29 9.68; Si -3.67 2.62 9.69; Cu 1.01 -0.55 -10.69; Cu -0.26 1.62 -10.70; Cu -1.51 -0.58 -10.72; Cu -0.27 -2.77 -10.68; Cu 2.27 1.63 -10.72; Cu -2.77 1.61 -10.70; Cu 2.26 -2.75 -10.69; Cu 3.53 -0.55 -10.76; Cu 0.98 3.80 -10.69; Cu -2.80 -2.77 -10.75; Cu -4.04 -0.58 -10.76; C 6.86 -2.02 9.03; Si -6.62 1.88 9.69; Cu -0.34 0.18 11.89; Cu -5.31 1.62 -10.69; Cu 4.78 -2.76 -10.72; Cu 2.20 0.21 11.86; Cu 0.98 2.35 11.89; Cu -1.59 -2.06 11.90; Cu -2.80 0.20 11.86; Cu 0.91 -1.99 11.99; Cu -1.56 2.41 11.89; Cu 3.45 -1.96 11.90; Cu 4.75 0.19 11.72; Cu -4.06 2.42 11.99; Cu -5.30 0.19 11.90; Cu 6.01 -2.04 11.86; Cu -6.61 2.32 11.99"}, "run_times": ["relaxations with the learned potential PET-MAD, which propose the guest's sites, 3 runs (108 to 163 atoms): 88 to 409 s each on 16 vCPUs (AMD EPYC, Intel Xeon).", "r²SCAN relaxation, 12 runs (108 to 163 atoms): 95 to 511 s each on 8 vCPUs (AMD EPYC, Intel Xeon).", "r²SCAN single point, with a search for lower electronic states, in the DFT code, 8 runs (108 to 163 atoms): 354 to 1,284 s each on 16 vCPUs (AMD EPYC, Intel Xeon, Intel Xeon 6975P-C).", "PBEsol stresses of the perfect crystal, for its lattice, in the DFT code (1 atoms): 4 s on 16 vCPUs (AMD EPYC).", "PBEsol single point, with a search for lower electronic states, in the DFT code, 2 runs (108 atoms): 428 to 897 s each on 8 vCPUs (AMD EPYC, Intel Xeon).", "RPBE stresses of the perfect crystal, for its lattice, in the DFT code (1 atoms): 5 s on 16 vCPUs (AMD EPYC).", "RPBE single point, with a search for lower electronic states, in the DFT code, 2 runs (108 atoms): 426 to 741 s each on 8 vCPUs (AMD EPYC, Intel Xeon).", "PBEsol single point, with a search for lower electronic states, in the DFT code, 2 runs (163 atoms): 325 to 931 s each on 16 vCPUs (AMD EPYC, Intel Xeon).", "RPBE single point, with a search for lower electronic states, in the DFT code, 2 runs (163 atoms): 305 to 389 s each on 16 vCPUs (AMD EPYC).", "r²SCAN relaxation, 4 runs (163 to 164 atoms): 299 to 1,959 s each on 16 vCPUs (AMD EPYC, Intel Xeon, Intel Xeon 6975P-C).", "r²SCAN relaxation, 2 runs (163 atoms): 21 to 25 s each on one H100.", "r²SCAN single point, with a search for lower electronic states, in the DFT code (163 atoms): 907 s on 32 vCPUs (AMD EPYC).", "r²SCAN single point, with a search for lower electronic states, in the DFT code, 3 runs (163 to 164 atoms): 87 to 111 s each on one H100.", "PBEsol single point, with a search for lower electronic states, in the DFT code, 3 runs (163 to 164 atoms): 63 to 85 s each on one H100.", "PBEsol single point, with a search for lower electronic states, in the DFT code (163 atoms): 61 s on one H200.", "RPBE single point, with a search for lower electronic states, in the DFT code, 3 runs (163 to 164 atoms): 67 to 98 s each on one H100.", "RPBE single point, with a search for lower electronic states, in the DFT code (163 atoms): 63 s on one H200."]}